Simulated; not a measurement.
{"formula": "Ti2W", "space_group": "I4/mmm", "property": "electric field gradients and quadrupole couplings", "method": {"name": "r²SCAN", "program": "dft", "known_error": "In our tests on 74 crystals, none a known magnet or with a U, 83 quadrupole couplings lay typically 10% from the measured ones, but small ones can be far off, and in four salts with nearly degenerate d orbitals Fe's Mössbauer splittings were mostly 1.6 to 3 times too large."}, "notes": ["The gradients are for atoms at rest. Vzz is the tensor's principal value of largest size. A coupling is the size of eQVzz/h, for the isotope's tabulated quadrupole moment Q (Stone, IAEA, INDC(NDS)-0833, 2021).", "Spin–orbit coupling is left out, which can move the gradients at and beside W. In our tests it moved some heavy elements' by next to nothing, and Bi's in Bi₂Se₃ by over half.", "We haven't compared a gradient at W with measurement, so the known error doesn't cover it.", "The gradients are those of the magnetic state, whose order, uneven filling of the orbitals or slight distortion can give a site a gradient or an asymmetry that the structure's symmetry forbids. Where it makes a site's atoms differ, the largest is given. An NQR line leaves out the hyperfine field of that order, which would split it."], "caution": "Some of these results are doubtful; see the notes after them.", "structure": {"cell": {"a": 3.219, "c": 9.639}, "sites": [["Ti", "4e", 0, 0, 0.3472], ["W", "2a", 0, 0, 0]], "relaxed_in": "r²SCAN", "starting_structure": "a calculated one from the Open Quantum Materials Database"}, "values": {"sites": {"Ti": {"Vzz_1e21_V_per_m2": -0.41, "asymmetry": 0.0, "Vzz_axis": "along c (towards a neighbouring Ti)", "isotope": "49Ti", "quadrupole_coupling_size_MHz": 2.42, "highest_NQR_line_MHz": 0.52}, "W": {"Vzz_1e21_V_per_m2": 12.7, "asymmetry": 0.0}}}, "ground_state": {"method": "r²SCAN", "program": "dft", "energy_above_hull_meV_per_atom": 97, "magnetic_order": "ferromagnetic"}, "notes_on_the_results": {"notes": ["At W, a coarser mesh of k-points may change the gradient by up to a quarter, or by 0.04 × 10²¹ V/m² where it is small.", "The remaining notes are on the crystal's structure and ground state.", "Another structure of this formula, one from Alexandria in space group P-3m1, lies 51 meV per atom below the crystal.", "DFT often gives a metal weak moments that the real one lacks, so this one's may not be real."]}, "run_times": {"this_property": ["r²SCAN single point with electric field gradients, 2 runs (3 atoms, spin-polarised): 16 s (7,776 k-points) and 30 s (21,600 k-points) on 16 vCPUs (Intel Xeon)."]}}